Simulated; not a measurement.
{"formula": "BaIrZn3", "space_group": "Imma", "property": "Bader charges", "method": {"name": "r²SCAN, with Bader's analysis of the density", "program": "our DFT code", "known_error": "In our tests on over 100 crystals, our DFT code's and VASP's mean charges of an element differed by 0.01 e in the median, and by about 0.3 e at most, in perchlorates, where our DFT code's match a calculation with all the electrons."}, "notes": ["A Bader charge is not an oxidation state: in a salt it's usually smaller, and in an alloy it also counts how the atoms share the space.", "Our own script averages the atoms' charges, and gives any maximum of the density on a bond between two like atoms of a non-metal or metalloid to those atoms.", "Electrons between the atoms, as in an electride, count as an atom's unless the density has a maximum there.", "The values leave out spin–orbit coupling."], "structure": {"cell": {"a": 6.695, "b": 9.573, "c": 7.018}, "sites": [["Ba", "4e", 0, 0.25, 0.4223], ["Ir", "4a", 0, 0, 0], ["Zn", "4e", 0, 0.25, 0.9327], ["Zn", "8g", 0.25, 0.5375, 0.25]], "relaxed_in": "r²SCAN", "starting_structure": "a calculated one from the Open Quantum Materials Database"}, "values": {"mean_charges_e": {"Ba": 1.31, "Ir": -1.4, "Zn": 0.03}, "mean_basin_volumes_Å3": {"Ba": 27.7, "Ir": 26.9, "Zn": 19.3}}, "ground_state": {"method": "r²SCAN", "program": "our DFT code", "energy_above_hull_meV_per_atom": 0, "magnetic_order": "none"}, "run_times": {"this_property": ["Our DFT code, r²SCAN single point with Bader charges (10 atoms, 400 k-points): 34 s on 4 vCPUs (AMD EPYC)."]}}